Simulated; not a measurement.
{"formula": "BaFe2(SeO3)4", "space_group": "P2/c", "property": "effective masses", "method": {"name": "r²SCAN+U without spin–orbit coupling or phonons, as the bare bands' conductivity masses, averaged over each edge's carriers at 300 K", "program": "The DFT code and BoltzTraP2 26.3.1"}, "notes": ["A carrier's mass is the harmonic mean over directions.", "The distance to the next band is the least at one k-point, among the states within 0.1 eV of the edge.", "The moments are held in their order, which a real crystal may have lost at 300 K. Another order, even of nearly the same energy, can halve or double a heavy mass.", "Values are capped at 50 mₑ. A heavier mass is only rough, and the interpolation's noise can make it far too light.", "These masses can depend strongly on the U, and with the same U two codes differed by a quarter in one of our tests. Real carriers in such a crystal may hop as small polarons, which are left out.", "The remaining notes are on the crystal's structure and ground state.", "In our tests on oxides, the gap in r²SCAN with a U missed measured ones by 0.5 eV on average, and was about as often too wide as too narrow.", "r²SCAN+U can choose the wrong magnetic order, or give one to a crystal that really has none."], "caution": "Some of these results are doubtful; see the notes after them.", "structure": {"cell": {"a": 10.147, "b": 5.262, "c": 13.892, "beta": 130.37}, "sites": [["Ba", "2e", 0, 0.4333, 0.25], ["Fe", "2a", 0, 0, 0], ["Fe", "2b", 0.5, 0.5, 0], ["Se", "4g", 0.2529, 0.4946, 0.095], ["Se", "4g", 0.342, 0.0075, 0.8179], ["O", "4g", 0.0907, 0.3124, 0.9689], ["O", "4g", 0.1382, 0.0784, 0.1852], ["O", "4g", 0.1857, 0.2112, 0.5281], ["O", "4g", 0.2962, 0.2881, 0.852], ["O", "4g", 0.3501, 0.1938, 0.4178], ["O", "4g", 0.4214, 0.4481, 0.099]], "relaxed_in": "r²SCAN+U (U = 2.5 eV on Fe)", "starting_structure": "a measured one from the Crystallography Open Database"}, "values": {"electron_mass_mₑ": 35, "electron_masses_by_direction_mₑ": {"at 5° from a": 23, "at 5° from the normal to the ab plane": 44, "along b": "over 50"}, "electron_density_of_states_mass_mₑ": 12, "effective_density_of_conduction_states_at_300_K_per_cm3": 1e+21, "distance_to_the_next_conduction_band_of_its_spin_eV": 0.0, "hole_mass_mₑ": 6.4, "hole_masses_by_direction_mₑ": {"at 6° from [10−1]": 3.6, "at 16° from [101]": 9.2, "along b": 12}, "hole_density_of_states_mass_mₑ": 9.0, "effective_density_of_valence_states_at_300_K_per_cm3": 6.8e+20, "distance_to_the_next_valence_band_of_its_spin_eV": 0.0}, "ground_state": {"method": "r²SCAN+U", "program": "dft", "energy_above_hull_meV_per_atom": 0, "magnetic_order": "antiferromagnetic"}, "notes_on_the_results": {"notes": ["Electrons: 23.0 mₑ at 5° from a, 44.1 at 5° from the normal to the ab plane and 53 along b, with a harmonic mean of 35.2. Their density-of-states mass, with all bands and valleys, is 11.8 mₑ. At the edge's own wavevector, the next band of its spin lies 0.04 eV higher. Among the states within 0.1 eV of the edge, that vertical distance falls to zero.", "The magnetic cell is twice as large as the crystal's primitive cell. That folds the bands, so the next band can be the same one, brought from another wavevector."], "on_the_method": {"known_error": "We have no test on magnets or on bands as narrow as its electrons' and holes', whose masses depend strongly on the functional and the U, and whose real carriers often hop as small polarons."}}, "run_times": {"this_property": ["r²SCAN+U single point with band energies, 10 runs (76 atoms, 45 k-points, spin-polarised): from 63 s (bands at 1 k-point) to 8.6 min (bands at 160 k-points) on 16 vCPUs (AMD EPYC), summing to 55 min.", "BoltzTraP2, band interpolation and Boltzmann transport (76 atoms, 44 bands, 408 irreducible k-points): 15 s on 4 vCPUs (AMD EPYC).", "Together these used 15 vCPU-hours."]}}